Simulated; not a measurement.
{"what": "The least recoil energy that knocks F off a surface, as in sputtering and in the ion step of plasma atomic layer etching", "surface": "Si(100)-(2×1), with one F on each dimer atom", "kick": "It's given to the F atom, 25° from the outward normal, towards one azimuth that was drawn at random from those with no atom straight ahead.", "series": "Other records change the material, its ending, the modifier, its coverage, the kicked atoms or the angle.", "method": "Born–Oppenheimer molecular dynamics in plane-wave PAW DFT, with r²SCAN in VASP, a cutoff of 400 eV and no dipole correction. It has a shifted 2×2 mesh, Gaussian smearing of 0.08 eV, whose free energy it follows, and the PAW files F, H and Si.", "search": "The kicked atoms are given one common velocity, and the rest start still, at 0 K. Velocity Verlet moves them on VASP's forces, with no thermostat and a time step that keeps each move under about 0.1 Å. As bonds stretch, the electrons are solved again from spin-polarised starts, and a lower state is taken. A trial near the threshold then goes back to about where that state became the lower. The energy that it still gains is added to the outward motion of the kicked atoms and their ligands. A trial ends once the leading atom has turned back, or has come clear, with whatever it carries, by 2.5 Å more than the covalent radii's sum and at least 4 Å, or by 0.8 Å less once it's over the whole slab and pulled by under 0.2 eV/Å. One that does neither in 1.6 ps or 700 steps, or that nears the slab's next image, counts as not leaving. One that is clear counts as leaving if it has energy to spare. That is its kinetic energy along the normal, less the binding that remains and the numerical drift of the total energy, of which a hot molecule, or one with atoms that weren't kicked, is charged only its rise's share. The binding comes from the slab and the fragment calculated apart, each neutral and as it stands. Kicks are tried until one that takes it off and one that doesn't lie within 6%. That assumes that a stronger kick never does less, which can fail where the atom runs into others or can take them with it. Where that seemed likely, a weaker kick was tried too.", "limits": "This is one site and one direction, and counts only the first flight. What leaves is taken to be neutral, and the electrons stay in their lowest state that was found. Their total spin is free to change, which a real flight may be too quick for, and would then cost more. There are no vibrations, which would spread the threshold, and no spin–orbit coupling, which would lower it for a heavy open-shell atom. It isn't the ion energy at which sputtering begins, since an ion passes on only part of its energy, and that has to be turned outwards.", "check_against_measurements": "Three thresholds in r²SCAN were checked against electron-beam damage. A threshold's largest part is the energy to free an atom, which was checked by 24 elements' cohesive energies, without zero-point or spin–orbit terms. In r²SCAN those are a mean of 0.36 eV (6%) off, and the differences between elements 0.51 eV (25%), of which 94% have the right sign. The three thresholds meet the marks that were set beforehand, but those differences miss theirs, of 20%, so a comparison between elemental solids is rough. Its bonds to other elements weren't checked.", "slab": "F₈H₁₆Si₅₆, over 118 Å². The slab was cut from the bulk crystal, with 7 atomic layers and an H-capped back. The lowest 2 layers and their H are held. Its lattice is r²SCAN+rVV10's, from our DFT code. Its free atoms were relaxed in r²SCAN in VASP, to a largest force of 0.04 eV/Å.", "threshold_in_r²SCAN": {"eV": 7.33, "between_eV": [6.961, 7.344], "found": "where the spare energy vanishes, by interpolation", "the_F_leaves_just_above_it_as": "F", "ratio_to_the_frozen_removal_energy": 1.28}, "the_kicked_atoms": {"about": "In r²SCAN, before the kick. Bonds are judged by distance, up to 1.25 times the covalent radii's sum, but none is counted between a compound's cations, and only one for an H on a non-metal. Bader's charges scatter by about 0.1 e between like atoms, and divide a bond between the host's own atoms unreliably.", "kicked_mass_Da": 19.0, "depth_of_the_F_under_the_highest_atom_Å": 0.0, "bonds_to_the_rest_Å": {"F–Si": [1.61]}, "Bader_charges_e": {"the_kicked_F": -0.85, "mean_of_the_atoms_that_hold_it": {"Si": 0.82}}, "the_slab's_gap_on_these_k_points_eV": 1.44}, "frozen_removal_energy": {"about": "The energy to take the kicked atoms far away with every atom frozen, theirs and the slab's, as single points on the r²SCAN structure. The slab and the free atoms are each neutral, and each the lowest that a few starting spins led to. The other methods start from r²SCAN's electronic states, and only rVV10 has long-range dispersion. Nothing relaxes, so it's more than a desorption energy.", "eV": {"r²SCAN": 5.72, "r²SCAN+rVV10": 5.76, "PBEsol": 6.09, "RPBE": 5.5, "HSE06": 5.61}, "the_methods": "agree that it costs energy", "spread_eV": 0.59, "spread_%_of_r²SCAN's": 10.3, "moments_in_r²SCAN_μB": {"free F": 1, "the slab that is left": 1.0}}, "trials_in_r²SCAN": [{"kick_eV": 6.961, "outcome": "F comes clear, but would fall back", "after_fs": 74, "steps_calculated": 42, "highest_rise_Å": 2.36, "kinetic_energy_along_the_normal_eV": 0.15, "binding_that_remains_eV": 0.45, "spare_eV": -0.37, "gained_by_changes_of_spin_state_eV": 0.04, "drift_of_the_total_energy_%_of_the_kick": 1.0}, {"kick_eV": 7.344, "outcome": "F leaves", "after_fs": 62, "steps_calculated": 41, "highest_rise_Å": 2.46, "kinetic_energy_along_the_normal_eV": 0.5, "binding_that_remains_eV": 0.43, "spare_eV": 0.01, "gained_by_changes_of_spin_state_eV": 0.01, "drift_of_the_total_energy_%_of_the_kick": 0.8}, {"kick_eV": 7.748, "outcome": "F leaves", "after_fs": 56, "steps_calculated": 39, "highest_rise_Å": 2.54, "kinetic_energy_along_the_normal_eV": 0.88, "binding_that_remains_eV": 0.4, "spare_eV": 0.41, "gained_by_changes_of_spin_state_eV": 0.04, "drift_of_the_total_energy_%_of_the_kick": 0.9}, {"kick_eV": 9.164, "outcome": "F leaves", "after_fs": 43, "steps_calculated": 34, "highest_rise_Å": 2.59, "kinetic_energy_along_the_normal_eV": 2.16, "binding_that_remains_eV": 0.37, "spare_eV": 1.74, "gained_by_changes_of_spin_state_eV": 0.12, "drift_of_the_total_energy_%_of_the_kick": 0.6}], "the_slowest_flight_that_left": {"about": "In r²SCAN, after the kick of 7.344 eV. The rise, the kinetic energy and the pull are along the normal, for the centre of mass of the kicked atoms with any ligands that hung on them, less any that have broken away. Their moment is that within the PAW spheres, which hold only part of it.", "columns": ["fs", "rise_Å", "kinetic_energy_eV", "the_cell's_potential_energy_eV", "pull_back_eV_per_Å", "moment_μB"], "rows": [[7.65, 0.56, 4.24, 1.81, 4.11, 0.0], [15.52, 1.02, 2.57, 3.42, 3.19, 0.0], [27.09, 1.51, 1.32, 4.75, 1.77, 0.38], [44.11, 2.04, 0.69, 5.73, 0.72, 0.55]], "hardest_pull_eV_per_Å": 4.16, "at_a_rise_of_Å": 0.4, "as_F_comes_clear": {"angle_from_the_normal_deg": 48, "kinetic_energy_of_its_sideways_motion_eV": 0.62, "kinetic_energy_of_the_slab_eV": 0.31, "largest_move_of_an_atom_of_the_slab_Å": 0.56}}, "least_energy_of_a_particle_that_could_give_the_kick": {"about": "By the kinematics of one elastic head-on collision, from the r²SCAN threshold. They hold only for one direct hit from behind the atom, as by an electron that has crossed a thin foil, and aren't thresholds for a plasma's ions.", "an_ion_eV": {"He": 12.8, "Ne": 7.34, "Ar": 8.39, "Kr": 12.2, "Xe": 16.6}, "an_electron_keV": 60.0}, "tests_of_the_method": {"The frozen removal energy in r²SCAN on a Γ-centred 3×3 mesh": {"eV": 5.72, "difference_eV": 0.0, "difference_%": 0.0}}, "structure": {"about": "In Å, with atoms counted from 0.", "cell": [[10.872, 0.0, 0.0], [0.0, 10.872, 0.0], [0.0, 0.0, 24.4]], "symbols": ["Si", "Si", "Si", "Si", "Si", "Si", "Si", "Si", "Si", "Si", "Si", "Si", "Si", "Si", "Si", "Si", "Si", "Si", "Si", "Si", "Si", "Si", "Si", "Si", "Si", "Si", "Si", "Si", "Si", "Si", "Si", "Si", "Si", "Si", "Si", "Si", "Si", "Si", "Si", "Si", "Si", "Si", "Si", "Si", "Si", "Si", "Si", "Si", "Si", "Si", "Si", "Si", "Si", "Si", "Si", "Si", "H", "H", "H", "H", "H", "H", "H", "H", "H", "H", "H", "H", "H", "H", "H", "H", "F", "F", "F", "F", "F", "F", "F", "F"], "positions": [[5.436, 5.436, 2.927], [8.154, 8.154, 2.927], [5.436, 0.0, 2.927], [8.154, 2.718, 2.927], [0.0, 5.436, 2.927], [2.718, 8.154, 2.927], [0.0, 0.0, 2.927], [2.718, 2.718, 2.927], [9.513, 6.795, 4.286], [1.359, 9.513, 4.286], [9.513, 1.359, 4.286], [1.359, 4.077, 4.286], [4.077, 6.795, 4.286], [6.795, 9.513, 4.286], [4.077, 1.359, 4.286], [6.795, 4.077, 4.286], [8.173, 5.416, 5.643], [0.019, 8.134, 5.643], [8.134, 0.019, 5.643], [10.852, 2.737, 5.643], [2.699, 5.455, 5.643], [5.416, 8.173, 5.643], [2.737, 10.852, 5.643], [5.455, 2.699, 5.643], [1.359, 6.795, 7.069], [4.077, 9.513, 7.069], [1.359, 1.359, 6.93], [4.077, 4.077, 6.93], [6.795, 6.795, 6.931], [9.513, 9.513, 6.931], [6.795, 1.359, 7.069], [9.512, 4.077, 7.069], [0.0, 5.436, 8.46], [2.718, 8.154, 8.461], [0.0, 0.0, 8.257], [2.718, 2.718, 8.257], [5.436, 5.435, 8.257], [8.154, 8.153, 8.258], [5.436, 0.0, 8.46], [8.154, 2.718, 8.461], [4.133, 6.738, 9.727], [6.85, 9.457, 9.727], [4.02, 1.415, 9.727], [6.738, 4.133, 9.728], [9.457, 6.85, 9.729], [1.302, 9.568, 9.728], [9.569, 1.303, 9.728], [1.415, 4.02, 9.727], [3.222, 4.932, 10.926], [5.939, 7.65, 10.926], [2.215, 0.503, 10.927], [4.931, 3.221, 10.927], [7.649, 5.939, 10.927], [10.367, 8.658, 10.928], [8.656, 10.368, 10.926], [0.505, 2.214, 10.927], [4.63, 4.63, 2.004], [6.241, 6.241, 2.004], [7.348, 7.348, 2.004], [8.959, 8.959, 2.004], [4.632, 10.068, 2.0], [6.24, 0.804, 2.0], [7.35, 1.914, 2.0], [8.958, 3.522, 2.0], [0.804, 6.24, 2.0], [10.068, 4.632, 2.0], [3.522, 8.958, 2.0], [1.914, 7.35, 2.0], [0.806, 0.806, 2.004], [10.066, 10.066, 2.004], [1.912, 1.912, 2.004], [3.523, 3.523, 2.004], [2.828, 5.325, 12.437], [5.547, 8.043, 12.438], [2.609, 0.111, 12.438], [5.322, 2.826, 12.438], [8.041, 5.548, 12.439], [10.758, 8.268, 12.44], [8.263, 10.76, 12.438], [0.113, 2.608, 12.438]], "held_atoms": [0, 1, 2, 3, 4, 5, 6, 7, 8, 9, 10, 11, 12, 13, 14, 15, 56, 57, 58, 59, 60, 61, 62, 63, 64, 65, 66, 67, 68, 69, 70, 71], "kicked_atoms": [76], "direction_of_the_kick": [0.281, 0.316, 0.906], "moves_of_over_0.2_Å_by_the_end_of_the_trial_at_7.344_eV": {"Si 43": [0.11, 0.1, 0.23], "Si 52": [0.16, 0.07, 0.53], "F 76": [0.84, 1.63, 2.46]}}, "run_times": ["r²SCAN relaxation in VASP (80 atoms): 290 s on 32 vCPUs (Intel Xeon).", "single point in VASP (r²SCAN), 8 runs (79 to 80 atoms): 180 to 364 s each on 32 vCPUs (AMD EPYC, Intel Xeon).", "single points of a free atom or molecule in VASP, in several spin states (r²SCAN) (1 atoms): 45 s on 16 vCPUs (AMD EPYC).", "a leg of a r²SCAN trajectory in VASP, 5 runs (80 atoms): 2,480 to 4,707 s each on 32 vCPUs (AMD EPYC, Intel Xeon).", "single points in VASP (r²SCAN, r²SCAN+rVV10, PBEsol, RPBE), 2 runs (79 to 80 atoms): 206 to 294 s each on 32 vCPUs (AMD EPYC).", "single points of a free atom or molecule in VASP, in several spin states (r²SCAN, r²SCAN+rVV10, PBEsol, RPBE) (1 atoms): 59 s on 16 vCPUs (AMD EPYC).", "r²SCAN single point in VASP, with Bader's charges by critic2 (80 atoms): 133 s on 32 vCPUs (AMD EPYC).", "single points in VASP (r²SCAN, HSE06), 2 runs (79 to 80 atoms): 913 to 1,050 s each on 32 vCPUs (AMD EPYC, Intel Xeon).", "single points of a free atom or molecule in VASP, in several spin states (r²SCAN, HSE06) (1 atoms): 47 s on 16 vCPUs (AMD EPYC)."]}